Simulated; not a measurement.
{"formula": "TlAgMg2F6", "space_group": "Fm-3m", "property": "electric field gradients and quadrupole couplings", "method": {"name": "r²SCAN", "program": "dft", "known_error": "In our tests on 74 crystals, 83 quadrupole couplings of various elements lay typically 10% from the measured ones, and within 25% four times in five, though small ones can be far off."}, "notes": ["The gradients are for atoms at rest. Vzz is the tensor's principal value of largest size.", "Spin–orbit coupling is left out, which can move the gradients at and beside Tl. In our tests it moved some heavy elements' by next to nothing, and Bi's in Bi₂Se₃ by over half.", "The remaining notes are on the crystal's structure and ground state.", "r²SCAN puts Cu's and Ag's filled d levels too high, so such a compound's gap is typically 1 to 2 eV too narrow, and can close."], "structure": {"cell": {"a": 7.997}, "sites": [["Tl", "4a", 0, 0, 0], ["Ag", "4b", 0.5, 0.5, 0.5], ["Mg", "8c", 0.25, 0.25, 0.25], ["F", "24d", 0, 0.25, 0.25]], "relaxed_in": "r²SCAN", "starting_structure": "a calculated one, made by putting other elements into a structure from the Materials Project or the Crystallography Open Database and relaxing it with the learned potential PET-OMat"}, "values": {"sites": {"Tl": {"Vzz_1e21_V_per_m2": 0.0}, "Ag": {"Vzz_1e21_V_per_m2": 0.0}, "Mg": {"Vzz_1e21_V_per_m2": 0.0}, "F": {"Vzz_1e21_V_per_m2": 3.53, "asymmetry": 0.77, "Vzz_axis": "along ⟨100⟩ (towards a neighbouring Mg)"}}}, "ground_state": {"method": "r²SCAN", "program": "dft", "energy_above_hull_meV_per_atom": 19, "magnetic_order": "none"}, "notes_on_the_results": {"notes": ["By Löwdin's projections, F's p orbital along the axis of Vzz holds 1.92 electrons, and the two across it 1.93 each on average. These counts move charge from anions to cations, so they compare only between sites with like neighbours, and to about 0.03 electron. In our tests an imbalance of under 0.2 electron followed the gradient poorly."]}, "run_times": {"this_property": ["r²SCAN single point with electric field gradients (10 atoms, 7×7×7 k-mesh): 7 s on 4 vCPUs (Intel Xeon).", "r²SCAN single point (10 atoms, 7×7×7 k-mesh): 8 s on 4 vCPUs (Intel Xeon).", "Together these used 60 vCPU-seconds."]}}